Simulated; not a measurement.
{"formula": "Cu2ZnSiTe2S2", "space_group": "C2", "property": "point defect", "of": {"defect": "N on Te's site"}, "method": {"name": "HSE06 supercell at one k-point, with the atoms held where r²SCAN left them after a search in PBEsol, and corrected for its size", "program": "VASP 6.6.1, with our DFT code for the band gap and the permittivities, and pydefect 0.10.1 for the correction"}, "notes": ["Charges from +1 to −1 were calculated, in a supercell of 48 atoms whose images lie 10.5 Å apart. There, at one mean-value k-point, away from Γ, VASP relaxed eight defect structures with PBEsol, and then, with r²SCAN, the best at each charge that the defect held. A relaxation stops, often at its first step in the second functional, once it is predicted to gain under 4 meV more in the first or 8 meV in the second, and that gain is counted. One that runs out of steps may have up to 50 meV left. The size correction (after Kumagai and Oba) uses a static permittivity of 10.8 to 11.4 by axis.", "Only the nearest neighbours are listed, so longer bonds may be left out.", "A shallow level's depth isn't the hybrid's own, since the model takes its mass and permittivity from the study in r²SCAN.", "The remaining notes are on the crystal's structure and ground state.", "r²SCAN puts Cu's and Ag's filled d levels too high, so such a compound's gap is typically 0.6 to 1.1 eV too narrow, and can close."], "caution": "Some of these results are doubtful; see the notes after them.", "structure": {"cell": {"a": 12.405, "b": 5.602, "c": 5.575, "beta": 115.35}, "sites": [["Cu", "4c", 0.2496, 0, 0.3062], ["Zn", "2a", 0, 0.4745, 0], ["Si", "2b", 0, 0.0402, 0.5], ["Te", "4c", 0.1335, 0.7689, 0.871], ["S", "4c", 0.1192, 0.245, 0.383]], "relaxed_in": "r²SCAN", "starting_structure": "a calculated one from the Open Quantum Materials Database"}, "values": {"host_band_gap_eV": 1.78, "stable_charges": [0, -1], "transition_levels": [{"charges": "0/-1", "above_valence_band_eV": 0.08, "below_conduction_band_eV": 1.7, "kind": "shallow acceptor"}]}, "ground_state": {"method": "r²SCAN", "program": "our DFT code", "energy_above_hull_meV_per_atom": 54, "magnetic_order": "none"}, "notes_on_the_results": {"notes": ["VASP then ran HSE06 on two of the defect's structures and on the perfect cell, with the atoms held. Those are the states that were stable in r²SCAN or might become so, and the hybrid hasn't tested any other charge. The valence-band top is the perfect cell's highest level, moved by r²SCAN's step from its k-point to the true top, and the gap of 1.8 eV is HSE06's by our DFT code. These values leave out spin–orbit coupling, which narrows the ground state's gap by 0.07 eV.", "As the Fermi level rises through the gap, the defect's charge goes from 0 to −1. (0/−1) is shallow: no deeper state of its hole was found, and a hydrogen-like model with a calculated band mass of 0.71 free-electron masses binds it by roughly 0.079 eV. No positive state was found to be stable in the gap.", "Counting from the valence-band top, the study from r²SCAN's energies, in the same gap, has (0/−1) shallow, about 0.079 eV from the valence-band top by a hydrogen-like model.", "At a charge of −1, it has 1 Si at 1.71 Å, 2 Cu at 1.95 Å and 1 Zn at 2.03 Å, where Te had 1 Si at 2.53 Å, 2 Cu at 2.57 Å and 1 Zn at 2.65 Å, and lies 0.5 Å off the site, and 2 Cu atoms have moved 1.1 Å towards the defect's site.", "In HSE06 some of the charge is in a band at a charge of 0, so that state is left out.", "These further numbers aren't settled. A state at a charge of 0 isn't counted, since some of the charge is in a band. If it is counted, then by HSE06's own states, at 0 and −1, (0/−1) lies 0.14 eV above the valence-band top. The energy of so spread a hole depends on the cell. At its one k-point, the perfect crystal's highest filled level lies 0.14 eV below the valence-band top, and the hole gains up to 0.12 eV by exchange with itself."], "on_the_method": {"known_error": "Only two deep acceptors' levels were checked, which were 0.06 and 0.13 eV deeper than measured."}}, "run_times": {"this_property": ["Our DFT code, r²SCAN single point (8 atoms, 48 k-points): 9 s on 4 vCPUs (Intel Xeon 6975P-C).", "Our DFT code, HSE06 single point with band energies (8 atoms, 100 k-points, bands at 3 k-points): 2.0 min on 16 vCPUs (AMD EPYC).", "Our DFT code, r²SCAN single point with band energies (8 atoms, 135 k-points, bands at 4 k-points): 13 s on 4 vCPUs (AMD EPYC).", "Our DFT code, r²SCAN DFPT Γ-point phonons, permittivity and Born charges with their ground state (8 atoms, 128 k-points, further k-points of its own for the field's response): 2.9 min on 4 vCPUs (AMD EPYC 9R45).", "pydefect, finite-size charge corrections, 8 runs: 3 to 4 s each on 4 vCPUs (Intel Xeon), summing to 26 s.", "Its runs, timed or not, include those on the perfect crystal, and the semilocal search for the defect's structures."]}}